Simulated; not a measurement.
{"material": "monolayer ZrS₃ on As(0001)", "family": "contacts to monolayer semiconductors", "design": {"channel": "ZrS3", "contact": "As", "face": null}, "system": "monolayer ZrS₃ on As(0001)", "channel": "ZrS₃", "contact": "As", "contact_structure": "arsenic type", "contact_face": "(0001)", "method": "One unstrained sheet on a slab of the contact, relaxed in r²SCAN+rVV10 by our DFT code, with 0.1 eV of Gaussian smearing, from a structure that the learned potential PET-MAD had chosen and relaxed. The free sheet's HSE06 band edges, with spin–orbit shifts from r²SCAN in VASP, are placed by the electrostatic potential at the sheet's innermost atoms. The values are the cells' weighted mean.", "check_against_measurements": {"summary": "Against published spectra of 18 monolayers on clean conductors (such as those of Bruix et al.), hole barriers were 0.20 eV off (root mean square, and 0.64 at worst), and the change from one channel to another 0.13 eV off, while three monolayer transistors' electron barriers (Xing et al. and Liu et al.) were 0.16 to 0.63 eV under the calculated ones. The change from one contact to another is much less sure: in those spectra it was 0.23 eV off, no better than predicting no change (0.20), and in devices, mostly of thicker flakes that were calculated as one sheet, it was 0.34 eV off against 0.42, a gain that rests on one laboratory's series, with only 5 of 14 large calculated changes measured at half their size or more. One more measured contact gave no result, as its relaxation didn't settle. A later comparison, with one spectrum each of MoSSe, WSSe, PtTe₂, phosphorene, arsenene and PbI₂ (such as that of Sakano et al.), was worse: their hole barriers were 0.38 eV off (0.73 for phosphorene), and a change of channel 0.41 eV, against 0.73 for predicting none. Beyond those, only the dichalcogenides of Mo and W, PtSe₂, InSe and GaSe were compared. The other properties, the metallic compounds and most of the other contacts weren't.", "properties": {"electron barrier": {"bar": "missed, with an error of 0.23 eV in a change of contact in spectra, against 0.20 for predicting no change, though it met the bar in devices and, over all the spectra, for a change of channel", "least_change_taken_as_resolved": "0.45 eV"}, "hole barrier": {"bar": "missed, with an error of 0.23 eV in a change of contact in spectra, against 0.20 for predicting no change, though it met the bar in devices and, over all the spectra, for a change of channel", "least_change_taken_as_resolved": "0.45 eV"}}, "failed": {"a barrier's change between two contacts, against spectra": "an error in a change of 0.23 eV, against a bar of 0.40 and 0.20 for predicting no change, though it beat that against devices"}}, "limits": "This is an ideal, clean and static contact to an undoped sheet, unlike a metal that is evaporated straight onto one. The free sheet's edges are moved rigidly, which leaves out the contact's screening of the gap and the mixing of their states. Barriers read from transistors can be far lower. Only pure Fe, Co and Ni have spin, and no charge density wave is looked for, though a contact's free top layer can relax into one. The sheet can shift one thin slab's work function by up to about 0.3 eV.", "definitions": "The electron barrier is the sheet's conduction edge less the Fermi level, and the hole barrier the Fermi level less its valence edge. The spacing is between the two facing planes of atoms. The work of separation parts the two without letting either relax.", "free_sheet": {"structure": "ZrSe₃ type", "lattice_A": [3.635, 5.155], "ionisation_energy_eV": 6.634, "electron_affinity_eV": 4.61}, "values": {"electron_barrier_eV": 0.16, "hole_barrier_eV": 1.864, "work_function_of_slab_underside_eV": 4.291, "vacuum_level_change_on_adding_sheet_eV": 0.497, "rigid_work_of_separation_J_per_m2": 0.282, "spacing_between_outer_planes_A": 3.348}, "cells": [{"contact_thickness": "6 planes", "contact_strains": [-0.0103, -0.0331], "area_A2": 93.68, "weight": 0.5, "values": {"electron_barrier_eV": 0.162, "hole_barrier_eV": 1.862, "work_function_of_slab_underside_eV": 4.275, "vacuum_level_change_on_adding_sheet_eV": 0.513, "rigid_work_of_separation_J_per_m2": 0.282, "spacing_between_outer_planes_A": 3.346}, "largest_force_eV_per_A": 0.021, "structure_from_learned_potential": {"cell_A": [[3.635, 0.0, 0.0], [0.0, 25.774, 0.0], [0.0, 0.0, 33.624]], "symbols": ["Zr", "Zr", "S", "S", "S", "S", "S", "S", "Zr", "Zr", "S", "S", "S", "S", "S", "S", "Zr", "Zr", "S", "S", "S", "S", "S", "S", "Zr", "Zr", "S", "S", "S", "S", "S", "S", "Zr", "Zr", "S", "S", "S", "S", "S", "S", "As", "As", "As", "As", "As", "As", "As", "As", "As", "As", "As", "As", "As", "As", "As", "As", "As", "As", "As", "As", "As", "As", "As", "As", "As", "As", "As", "As", "As", "As", "As", "As", "As", "As", "As", "As", "As", "As", "As", "As", "As", "As", "As", "As", "As", "As", "As", "As"], "positions_A": [[2.66, 9.981, 25.022], [4.468, 12.56, 22.238], [2.657, 11.538, 20.636], [4.475, 11.015, 26.591], [2.633, 13.605, 20.662], [4.486, 14.09, 26.604], [2.658, 12.555, 24.095], [4.487, 15.134, 23.163], [2.67, 15.128, 25.038], [4.498, 17.715, 22.276], [2.711, 16.684, 20.688], [4.485, 16.156, 26.609], [2.653, 18.75, 20.696], [4.51, 19.259, 26.618], [2.683, 17.711, 24.13], [4.511, 20.291, 23.174], [2.693, 20.292, 25.048], [4.524, 22.866, 22.253], [2.723, 21.823, 20.671], [4.509, 21.325, 26.617], [2.703, 23.889, 20.656], [4.516, 24.405, 26.607], [2.704, 22.866, 24.11], [4.516, 25.442, 23.159], [2.698, 25.44, 25.038], [4.51, 28.023, 22.271], [2.678, 27.01, 20.663], [4.514, 26.47, 26.608], [2.713, 29.076, 20.71], [4.496, 29.566, 26.624], [2.693, 28.018, 24.126], [4.496, 30.596, 23.183], [2.678, 30.598, 25.054], [4.476, 33.167, 22.26], [2.639, 32.115, 20.69], [4.493, 31.632, 26.622], [2.668, 34.18, 20.659], [4.477, 34.724, 26.594], [2.664, 33.175, 24.116], [4.478, 35.752, 23.143], [1.785, 22.597, 17.2], [0.007, 19.389, 17.225], [1.791, 16.147, 17.228], [0.018, 12.93, 17.199], [1.804, 9.723, 17.226], [0.019, 6.493, 17.214], [1.79, 3.273, 17.22], [0.005, 0.041, 17.234], [1.817, 24.747, 15.888], [-0.025, 21.515, 15.867], [1.82, 18.296, 15.9], [-0.02, 15.079, 15.884], [1.831, 11.848, 15.868], [-0.007, 8.639, 15.892], [1.829, 5.412, 15.881], [-0.022, 2.183, 15.893], [0.0, 23.626, 12.872], [1.817, 20.404, 12.872], [0.0, 17.183, 12.872], [1.817, 13.961, 12.872], [0.0, 10.739, 12.872], [1.817, 7.517, 12.872], [0.0, 4.296, 12.872], [1.817, 1.074, 12.872], [0.0, 0.0, 11.539], [1.817, 22.552, 11.539], [0.0, 19.33, 11.539], [1.817, 16.109, 11.539], [0.0, 12.887, 11.539], [1.817, 9.665, 11.539], [0.0, 6.444, 11.539], [1.817, 3.222, 11.539], [1.817, 24.7, 8.338], [0.0, 21.478, 8.338], [1.817, 18.257, 8.338], [0.0, 15.035, 8.338], [1.817, 11.813, 8.338], [0.0, 8.591, 8.338], [1.817, 5.37, 8.338], [0.0, 2.148, 8.338], [1.817, 1.074, 7.0], [0.0, 23.626, 7.0], [1.817, 20.404, 7.0], [0.0, 17.183, 7.0], [1.817, 13.961, 7.0], [0.0, 10.739, 7.0], [1.817, 7.517, 7.0], [0.0, 4.296, 7.0]]}, "structure_after_dft": {"cell_A": [[3.635, 0.0, 0.0], [0.0, 25.774, 0.0], [0.0, 0.0, 33.624]], "symbols": ["Zr", "Zr", "S", "S", "S", "S", "S", "S", "Zr", "Zr", "S", "S", "S", "S", "S", "S", "Zr", "Zr", "S", "S", "S", "S", "S", "S", "Zr", "Zr", "S", "S", "S", "S", "S", "S", "Zr", "Zr", "S", "S", "S", "S", "S", "S", "As", "As", "As", "As", "As", "As", "As", "As", "As", "As", "As", "As", "As", "As", "As", "As", "As", "As", "As", "As", "As", "As", "As", "As", "As", "As", "As", "As", "As", "As", "As", "As", "As", "As", "As", "As", "As", "As", "As", "As", "As", "As", "As", "As", "As", "As", "As", "As"], "positions_A": [[2.662, 9.985, 24.618], [4.468, 12.564, 21.856], [2.658, 11.542, 20.258], [4.478, 11.022, 26.186], [2.639, 13.612, 20.288], [4.488, 14.096, 26.206], [2.657, 12.56, 23.72], [4.488, 15.137, 22.767], [2.671, 15.134, 24.638], [4.501, 17.716, 21.889], [2.711, 16.675, 20.321], [4.489, 16.166, 26.209], [2.657, 18.745, 20.307], [4.511, 19.266, 26.205], [2.683, 17.716, 23.751], [4.512, 20.295, 22.762], [2.694, 20.298, 24.634], [4.529, 22.869, 21.854], [2.721, 21.825, 20.28], [4.512, 21.336, 26.202], [2.708, 23.896, 20.261], [4.517, 24.408, 26.191], [2.706, 22.871, 23.719], [4.517, 25.447, 22.747], [2.699, 25.444, 24.623], [4.516, 28.028, 21.879], [2.676, 27.013, 20.278], [4.516, 26.477, 26.193], [2.721, 29.083, 20.325], [4.498, 29.569, 26.215], [2.695, 28.024, 23.742], [4.497, 30.603, 22.776], [2.679, 30.604, 24.646], [4.477, 33.176, 21.871], [2.637, 32.122, 20.312], [4.496, 31.64, 26.214], [2.678, 34.192, 20.271], [4.479, 34.726, 26.188], [2.664, 33.181, 23.734], [4.479, 35.758, 22.742], [1.799, 22.622, 16.931], [0.015, 19.406, 16.941], [1.8, 16.175, 16.942], [0.018, 12.952, 16.936], [1.807, 9.742, 16.955], [0.02, 6.518, 16.953], [1.798, 3.286, 16.945], [0.012, 0.062, 16.952], [1.826, 24.765, 15.618], [-0.015, 21.541, 15.609], [1.83, 18.32, 15.621], [-0.014, 15.095, 15.618], [1.833, 11.871, 15.615], [-0.007, 8.659, 15.63], [1.833, 5.434, 15.633], [-0.016, 2.203, 15.625], [0.0, 23.626, 13.14], [1.817, 20.404, 13.14], [0.0, 17.183, 13.14], [1.817, 13.961, 13.14], [0.0, 10.739, 13.14], [1.817, 7.517, 13.14], [0.0, 4.296, 13.14], [1.817, 1.074, 13.14], [0.0, 0.0, 11.832], [1.817, 22.552, 11.832], [0.0, 19.33, 11.832], [1.817, 16.109, 11.832], [0.0, 12.887, 11.832], [1.817, 9.665, 11.832], [0.0, 6.444, 11.832], [1.817, 3.222, 11.832], [1.817, 24.7, 9.314], [0.0, 21.478, 9.314], [1.817, 18.257, 9.314], [0.0, 15.035, 9.314], [1.817, 11.813, 9.314], [0.0, 8.591, 9.314], [1.817, 5.37, 9.314], [0.0, 2.148, 9.314], [1.817, 1.074, 7.991], [0.0, 23.626, 7.991], [1.817, 20.404, 7.991], [0.0, 17.183, 7.991], [1.817, 13.961, 7.991], [0.0, 10.739, 7.991], [1.817, 7.517, 7.991], [0.0, 4.296, 7.991]]}}, {"contact_thickness": "8 planes", "contact_strains": [-0.0103, -0.0331], "area_A2": 93.68, "weight": 0.5, "values": {"electron_barrier_eV": 0.159, "hole_barrier_eV": 1.865, "work_function_of_slab_underside_eV": 4.306, "vacuum_level_change_on_adding_sheet_eV": 0.48, "rigid_work_of_separation_J_per_m2": 0.282, "spacing_between_outer_planes_A": 3.35}, "largest_force_eV_per_A": 0.007, "structure_from_learned_potential": {"cell_A": [[3.635, 0.0, 0.0], [0.0, 25.774, 0.0], [0.0, 0.0, 38.05]], "symbols": ["Zr", "Zr", "S", "S", "S", "S", "S", "S", "Zr", "Zr", "S", "S", "S", "S", "S", "S", "Zr", "Zr", "S", "S", "S", "S", "S", "S", "Zr", "Zr", "S", "S", "S", "S", "S", "S", "Zr", "Zr", "S", "S", "S", "S", "S", "S", "As", "As", "As", "As", "As", "As", "As", "As", "As", "As", "As", "As", "As", "As", "As", "As", "As", "As", "As", "As", "As", "As", "As", "As", "As", "As", "As", "As", "As", "As", "As", "As", "As", "As", "As", "As", "As", "As", "As", "As", "As", "As", "As", "As", "As", "As", "As", "As", "As", "As", "As", "As", "As", "As", "As", "As", "As", "As", "As", "As", "As", "As", "As", "As"], "positions_A": [[2.83, 13.993, 29.466], [4.662, 16.561, 26.662], [2.863, 15.515, 25.084], [4.646, 15.028, 31.033], [2.838, 17.581, 25.064], [4.654, 18.102, 31.008], [2.843, 16.565, 28.519], [4.655, 19.142, 27.561], [2.837, 19.139, 29.44], [4.652, 21.728, 26.679], [2.822, 20.717, 25.072], [4.652, 20.168, 31.011], [2.852, 22.782, 25.115], [4.638, 23.254, 31.046], [2.834, 21.718, 28.534], [4.638, 24.298, 27.607], [2.82, 24.292, 29.479], [4.619, 26.875, 26.702], [2.78, 25.83, 25.13], [4.634, 25.32, 31.05], [2.815, 27.895, 25.105], [4.621, 28.419, 31.039], [2.807, 26.874, 28.557], [4.621, 29.453, 27.592], [2.804, 29.453, 29.47], [4.61, 32.03, 26.685], [2.796, 31.004, 25.087], [4.619, 30.485, 31.039], [2.776, 33.07, 25.104], [4.626, 33.568, 31.045], [2.799, 32.028, 28.541], [4.627, 34.605, 27.601], [2.81, 34.603, 29.477], [4.634, 37.181, 26.703], [2.845, 36.153, 25.11], [4.626, 35.634, 31.047], [2.788, 38.218, 25.13], [4.646, 38.736, 31.037], [2.82, 37.183, 28.558], [4.648, 39.761, 27.592], [1.797, 22.6, 21.634], [0.014, 19.377, 21.642], [1.786, 16.161, 21.623], [0.014, 12.944, 21.635], [1.798, 9.707, 21.65], [0.031, 6.489, 21.631], [1.805, 3.279, 21.658], [0.028, 0.046, 21.642], [1.839, 24.743, 20.304], [-0.015, 21.517, 20.303], [1.826, 18.304, 20.299], [-0.024, 15.078, 20.29], [1.827, 11.85, 20.31], [-0.012, 8.634, 20.31], [1.843, 5.405, 20.3], [-0.007, 2.195, 20.323], [0.0, 23.626, 17.272], [1.817, 20.404, 17.272], [0.0, 17.183, 17.272], [1.817, 13.961, 17.272], [0.0, 10.739, 17.272], [1.817, 7.517, 17.272], [0.0, 4.296, 17.272], [1.817, 1.074, 17.272], [0.0, 0.0, 15.938], [1.817, 22.552, 15.938], [0.0, 19.33, 15.938], [1.817, 16.109, 15.938], [0.0, 12.887, 15.938], [1.817, 9.665, 15.938], [0.0, 6.444, 15.938], [1.817, 3.222, 15.938], [1.817, 24.7, 12.901], [0.0, 21.478, 12.901], [1.817, 18.257, 12.901], [0.0, 15.035, 12.901], [1.817, 11.813, 12.901], [0.0, 8.591, 12.901], [1.817, 5.37, 12.901], [0.0, 2.148, 12.901], [1.817, 1.074, 11.569], [0.0, 23.626, 11.569], [1.817, 20.404, 11.569], [0.0, 17.183, 11.569], [1.817, 13.961, 11.569], [0.0, 10.739, 11.569], [1.817, 7.517, 11.569], [0.0, 4.296, 11.569], [0.0, 0.0, 8.338], [1.817, 22.552, 8.338], [0.0, 19.33, 8.338], [1.817, 16.109, 8.338], [0.0, 12.887, 8.338], [1.817, 9.665, 8.338], [0.0, 6.444, 8.338], [1.817, 3.222, 8.338], [0.0, 2.148, 7.0], [1.817, 24.7, 7.0], [0.0, 21.478, 7.0], [1.817, 18.257, 7.0], [0.0, 15.035, 7.0], [1.817, 11.813, 7.0], [0.0, 8.591, 7.0], [1.817, 5.37, 7.0]]}, "structure_after_dft": {"cell_A": [[3.635, 0.0, 0.0], [0.0, 25.774, 0.0], [0.0, 0.0, 38.05]], "symbols": ["Zr", "Zr", "S", "S", "S", "S", "S", "S", "Zr", "Zr", "S", "S", "S", "S", "S", "S", "Zr", "Zr", "S", "S", "S", "S", "S", "S", "Zr", "Zr", "S", "S", "S", "S", "S", "S", "Zr", "Zr", "S", "S", "S", "S", "S", "S", "As", "As", "As", "As", "As", "As", "As", "As", "As", "As", "As", "As", "As", "As", "As", "As", "As", "As", "As", "As", "As", "As", "As", "As", "As", "As", "As", "As", "As", "As", "As", "As", "As", "As", "As", "As", "As", "As", "As", "As", "As", "As", "As", "As", "As", "As", "As", "As", "As", "As", "As", "As", "As", "As", "As", "As", "As", "As", "As", "As", "As", "As", "As", "As"], "positions_A": [[2.831, 13.993, 28.842], [4.668, 16.562, 26.058], [2.862, 15.516, 24.486], [4.649, 15.032, 30.409], [2.843, 17.587, 24.464], [4.657, 18.103, 30.391], [2.844, 16.566, 27.924], [4.657, 19.142, 26.947], [2.839, 19.14, 28.823], [4.658, 21.725, 26.079], [2.822, 20.707, 24.483], [4.657, 20.173, 30.393], [2.862, 22.778, 24.519], [4.639, 23.259, 30.421], [2.836, 21.719, 27.943], [4.638, 24.298, 26.984], [2.821, 24.296, 28.853], [4.619, 26.873, 26.088], [2.778, 25.817, 24.537], [4.637, 25.33, 30.423], [2.822, 27.886, 24.485], [4.619, 28.421, 30.403], [2.806, 26.876, 27.952], [4.618, 29.453, 26.958], [2.802, 29.455, 28.833], [4.606, 32.031, 26.068], [2.793, 31.005, 24.474], [4.618, 30.491, 30.401], [2.781, 33.076, 24.498], [4.625, 33.565, 30.414], [2.796, 32.028, 27.934], [4.625, 34.604, 26.974], [2.808, 34.602, 28.846], [4.636, 37.182, 26.098], [2.846, 36.151, 24.516], [4.626, 35.636, 30.416], [2.793, 38.222, 24.531], [4.648, 38.736, 30.413], [2.819, 37.184, 27.96], [4.649, 39.763, 26.971], [1.798, 22.621, 21.154], [0.01, 19.4, 21.155], [1.799, 16.186, 21.144], [0.016, 12.966, 21.142], [1.801, 9.737, 21.151], [0.017, 6.515, 21.134], [1.806, 3.306, 21.158], [0.019, 0.081, 21.155], [1.832, 24.767, 19.837], [-0.018, 21.541, 19.83], [1.825, 18.326, 19.823], [-0.016, 15.106, 19.82], [1.831, 11.878, 19.823], [-0.014, 8.66, 19.823], [1.832, 5.433, 19.813], [-0.009, 2.223, 19.832], [0.0, 23.626, 17.329], [1.817, 20.404, 17.329], [0.0, 17.183, 17.329], [1.817, 13.961, 17.329], [0.0, 10.739, 17.329], [1.817, 7.517, 17.329], [0.0, 4.296, 17.329], [1.817, 1.074, 17.329], [0.0, 0.0, 16.022], [1.817, 22.552, 16.022], [0.0, 19.33, 16.022], [1.817, 16.109, 16.022], [0.0, 12.887, 16.022], [1.817, 9.665, 16.022], [0.0, 6.444, 16.022], [1.817, 3.222, 16.022], [1.817, 24.7, 13.512], [0.0, 21.478, 13.512], [1.817, 18.257, 13.512], [0.0, 15.035, 13.512], [1.817, 11.813, 13.512], [0.0, 8.591, 13.512], [1.817, 5.37, 13.512], [0.0, 2.148, 13.512], [1.817, 1.074, 12.203], [0.0, 23.626, 12.203], [1.817, 20.404, 12.203], [0.0, 17.183, 12.203], [1.817, 13.961, 12.203], [0.0, 10.739, 12.203], [1.817, 7.517, 12.203], [0.0, 4.296, 12.203], [0.0, 0.0, 9.664], [1.817, 22.552, 9.664], [0.0, 19.33, 9.664], [1.817, 16.109, 9.664], [0.0, 12.887, 9.664], [1.817, 9.665, 9.664], [0.0, 6.444, 9.664], [1.817, 3.222, 9.664], [0.0, 2.148, 8.34], [1.817, 24.7, 8.34], [0.0, 21.478, 8.34], [1.817, 18.257, 8.34], [0.0, 15.035, 8.34], [1.817, 11.813, 8.34], [0.0, 8.591, 8.34], [1.817, 5.37, 8.34]]}}], "notes_on_the_results": {"notes": ["in the slab's own method the sheet's conduction edge lies at −0.05 eV from the Fermi level, so with 0.1 eV of smearing electrons enter that band and hold the Fermi level there; the electron barrier uses HSE06's edge with its spin–orbit shift, which lies at +0.21 eV from that one"]}, "run_times": ["starting structure from the learned potential PET-MAD, 2 runs (88 to 104 atoms): 59 to 60 s each on 16 vCPUs (AMD EPYC, Intel Xeon).", "r²SCAN+rVV10 relaxation in our DFT code (88 atoms): 3,403 s on 16 vCPUs (AMD EPYC).", "r²SCAN+rVV10 single point in our DFT code, 2 runs (88 to 104 atoms): 117 to 139 s each on 60 vCPUs (AMD EPYC).", "r²SCAN+rVV10 single points on the whole and its two parts in our DFT code (88 atoms): 790 s on 16 vCPUs (Intel Xeon).", "r²SCAN+rVV10 relaxation in our DFT code (104 atoms): 2,381 s on 60 vCPUs (Intel Xeon).", "r²SCAN+rVV10 single points on the whole and its two parts in our DFT code (104 atoms): 404 s on 60 vCPUs (Intel Xeon)."]}